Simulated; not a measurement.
{"formula": "YCo2SiP", "space_group": "I4mm", "property": "orbital make-up of the electronic states", "method": {"name": "r²SCAN, with Löwdin's projections of the states", "program": "our DFT code", "known_error": "In our tests on 61 crystals, our DFT code and VASP agreed within 0.05 eV on a centre and 1 point on a share nine times in ten, but another choice of orbitals often changes a share by 10 to 60% of itself, and typically moves a centre by 0.1 eV, or by 0.3 for an early metal's d and 0.7 for a metal's p."}, "notes": ["Our DFT code projects the states on free atoms' orbitals, made orthogonal by Löwdin's method, and our own script averages over energy, so counts and shares are approximate.", "A shell's centre is the mean energy of the middle 80% of its filled states, over all its element's atoms, and its marks are the means around their 10% and 90% points. Its count includes its share of the bonds, so a formally empty shell has one too.", "Energies are from the Fermi level, and states are counted down to −12 eV, or −17 for Y 4d, Si 3p and P 3p. A shell may have gaps between its marks, so its centre is a mean and needn't be a level. Weight in a distant band can pull a mark far out, and the centre too.", "Densities of states are of both spins, and are converged to about 5%, except beside narrow peaks and in dips. Those at the Fermi level are averaged over about 0.1 eV, so beside a steep edge they take in its tail.", "The rest of the states lies in shells that aren't named, such as most elements' outer s, or in no orbital, as between the atoms. Most metals' empty p shells aren't projected on, so their neighbours' counts and shares take in part of that weight.", "The d shell of Y is wide enough to take in part of the neighbours' states, so its weight in the filled states and at the Fermi level can be too high.", "The remaining notes are on the crystal's structure and ground state.", "r²SCAN puts the magnetic metals Cr, Fe and Co too low in energy beside many of their compounds, so one that has been made can seem unstable, most of all where that element is among its competing phases.", "r²SCAN can give a metal moments that are too large, or that the real one lacks, and can choose the wrong order."], "values": {"filled_shells": {"Y 4d": {"electrons_per_atom": 2.3, "centre_eV": -3.2, "lower_mark_eV": null, "upper_mark_eV": -0.5}, "Co 3d": {"electrons_per_atom": 8.0, "centre_eV": -2.08, "lower_mark_eV": -4.2, "upper_mark_eV": -0.7}, "Si 3p": {"electrons_per_atom": 3.0, "centre_eV": -3.91, "lower_mark_eV": -6.9, "upper_mark_eV": -1.7}, "P 3p": {"electrons_per_atom": 3.7, "centre_eV": -4.91, "lower_mark_eV": -7.1, "upper_mark_eV": -2.2}}, "states_at_the_fermi_level_per_eV_per_atom": 0.41, "mean_states_per_eV_per_atom_in_ranges_from_the_fermi_level": {"−1.5 to 0 eV": 0.94, "−0.3 to 0 eV": 0.47, "0 to 0.3 eV": 0.38, "0 to 1.5 eV": 0.43}, "shares_at_the_fermi_level_percent": {"Co 3d": 54, "Y 4d": 18, "Si 3p": 9, "P 3p": 7, "the rest": 11}, "states_at_the_fermi_level_per_eV_per_atom_of_its_element": {"Y 4d": 0.37, "Co 3d": 0.55, "Si 3p": 0.19, "P 3p": 0.14}}, "structure": {"cell": {"a": 3.881, "c": 9.376}, "sites": [["Y", "2a", 0, 0, 0], ["Co", "4b", 0, 0.5, 0.2459], ["Si", "2a", 0, 0, 0.3689], ["P", "2a", 0, 0, 0.6295]], "relaxed_in": "r²SCAN", "starting_structure": "a calculated one from the Open Quantum Materials Database"}, "ground_state": {"method": "r²SCAN", "program": "our DFT code", "energy_above_hull_meV_per_atom": 16, "magnetic_order": "ferromagnetic"}, "notes_on_the_results": {"notes": ["Part of Y 4d lies far down, among the s bands, which pull its lower mark down to −9.1 eV, so that isn't given as a value.", "Within 1.5 eV of the Fermi level the density of states, per eV and atom and averaged over about 0.1 eV, is highest (1.63) at −1.35 eV. It stays above half of that from −2.23 to −0.43 eV, which reaches beyond those 1.5 eV. Within 1.5 eV of the Fermi level it is lowest (0.29) at the upper end of that range."]}, "run_times": {"this_property": ["Our DFT code, r²SCAN single point with density of states (5 atoms, 10×10×10 k-mesh, 18×18×18 k-mesh for the density of states, spin-polarised): 32 s on 16 vCPUs (AMD EPYC)."]}}